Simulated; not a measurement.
{"fragment": "NH3", "formula": "H3N", "face": "TaSi₂(10-12)", "about": "Part of a network of reactions for the thermal atomic layer deposition of TaSi2 on itself. The slab was cut from the crystal at rev-vdW-DF2's lattice (a = 4.800, c = 6.586 Å), and is 7.6 Å thick, with its lowest 52% of atoms held and Si outermost. In rev-vdW-DF2 it had the lowest surface energy of 24 endings of 6 low-index faces that aren't polar, each in its smallest cell, at chemical potentials midway between those of the film's equilibria with its two neighbouring solids. In rev-vdW-DF2's tests of this slab with Cl, CO and an adatom, a finer k-mesh than the energies' moved an energy of adsorption by up to 0.009 eV (0.6%), a wider cell (where the site was the same) by 0.01 eV (0.7%), and more held layers by 0.06 eV (3.8%), where the percentages are of those energies' mean size.", "method": "Plane-wave PAW DFT. rev-vdW-DF2 made the structures and vibrations, from starts that learned potentials proposed, and r²SCAN+rVV10, optB88-vdW and RPBE are single points on those structures. optB88-vdW is close kin to rev-vdW-DF2, so their agreement shows little, and RPBE has no dispersion, so it binds large fragments too weakly. A star marks what is adsorbed. Each fragment is alone in its cell on a clean face, where a film that grows is crowded and rough. Energies are electronic, with no zero-point energy unless they say so. The slab is Ta27Si60, with its lowest 45 atoms held, in a cell of 1.53 nm² by 22.5 Å, with a dipole correction. Its k-mesh is 2×2 shifted for structures and 3×3 shifted for energies, which are extrapolated from a Gaussian smearing of 0.2 eV. Each energy had a search for lower electronic states. rev-vdW-DF2's also tested for a magnet, and the other methods have spin only where it found one. Free molecules and solids were relaxed in rev-vdW-DF2 too, in cells and meshes of their own, and each method has one cutoff for them and the slab. Atoms count as bonded within 1.22 times the sum of their covalent radii plus 0.1 Å, and hollows of different stacking aren't told apart. Wavenumbers are with the slab held still, so by the reduced mass the stretch of a bond to one of its atoms is too low, by up to about half where that atom is much the lighter.", "search": "The learned potential PET-MAD relaxed 32 starts, which were made by docking it at random sites. It then tried 16 changes to the lowest. Another learned potential relaxed 96 more starts. DFT relaxed 4 of the proposed structures.", "known_errors": ["Against 9 binding energies of H, O and small molecules on Ru, Rh and Ir, derived from measurements, the mean absolute error was 0.33 eV (29% of the mean size) in rev-vdW-DF2, 0.49 (43%) in r²SCAN+rVV10, 0.33 (29%) in optB88-vdW and 0.29 (25%) in RPBE. In rev-vdW-DF2, all of them were too strong. RPBE's error is mostly that of NH₃ and two alkanes, which it binds too weakly or not at all. In rev-vdW-DF2, 7 differences between them of over 0.2 eV (0.61 on average) were 25% off, and 100% had the right sign. So rev-vdW-DF2 missed our pass mark (0.2 eV and 25%, with differences under 50% off and 85% right in sign). Trends between faces are barely tested. No measured case had a halogen, a precursor or a large ligand, or was on Mo or a compound.", "A random 75 early fragments were searched again, about three times as hard and from another seed. In rev-vdW-DF2 that found a state over 0.1 eV lower (3% of a mean formation energy) in 6 of them, by at most 0.8 eV. The larger ones among them had had about 50 to 65 starts on PET-MAD, where later ones have 112."], "adsorption_energy_eV": {"reaction": "NH3(g) → NH3*", "rev-vdW-DF2": -0.89, "r²SCAN+rVV10": -0.98, "optB88-vdW": -0.87, "RPBE": -0.45, "range": "0.53 eV, 66% of their mean size (0.11 eV without RPBE)", "signs": "agree"}, "desorption": {"about": "Whole, by detailed balance with an ideal gas, assuming that every collision sticks with no barrier, on 15 sites a nm². It may react sooner. The adsorbate's atoms vibrate harmonically on a rigid slab, with imaginary modes and those under 50 cm⁻¹ raised to that, which understates the entropy of what is loosely bound.", "°C": [200, 300, 400], "rev-vdW-DF2_zero_point_change_on_adsorbing_eV": 0.12, "free_energy_of_adsorption_at_10_Pa_eV": {"rev-vdW-DF2": [0.31, 0.54, 0.77], "r²SCAN+rVV10": [0.22, 0.45, 0.68], "optB88-vdW": [0.33, 0.56, 0.79], "RPBE": [0.75, 0.98, 1.21]}, "log10_rate_constant_per_s": {"rev-vdW-DF2": [7.6, 9.0, 10.0], "r²SCAN+rVV10": [6.7, 8.2, 9.3], "optB88-vdW": [7.8, 9.1, 10.1], "RPBE": [12.3, 12.9, 13.3], "range": [5.6, 4.7, 4.0], "range_without_RPBE": [1.1, 0.9, 0.8]}}, "in_rev-vdW-DF2": {"bonded": "N to 1 Ta", "bonds_to_the_slab_Å": {"N1–Ta(s)": [2.37]}, "own_bonds_Å": {"N1–H2": 1.03, "N1–H3": 1.03, "N1–H4": 1.02}, "bader_charge_e": 0.05, "bader_charges_e": {"N1": -1.08, "H2": 0.38, "H3": 0.37, "H4": 0.38}, "work_function_eV": {"clean": 4.94, "with_it": 4.34}, "d_band_centre_of_the_bonded_atoms_when_clean_eV": 0.62, "largest_move_of_a_slab_atom_Å": 0.14, "wavenumbers_cm-1": "118 159 224 306 608 617 1196 1581 1582 3304 3413 3425", "poses_and_their_eV_above_it_on_the_structures_mesh": [["N to 1 Ta", 0.0], ["N to 1 Ta", 0.08], ["N to 1 Si", 0.19]], "structure_Å": "N1 0.00 0.00 1.71; H2 -0.74 0.66 1.98; H3 0.88 0.34 2.11; H4 -0.21 -0.90 2.15; Ta(s) 0.05 -0.23 -0.65"}, "run_times": ["a search for a fragment's poses with the learned potential PET-MAD (91 atoms): 126 s on 16 vCPUs (AMD EPYC).", "relaxations with a learned potential, and not DFT (91 atoms): 8 s on one shared H100.", "rev-vdW-DF2 relaxation of a slab, 5 runs (87 to 91 atoms): 36 to 163 s each on 16 vCPUs (AMD EPYC, Intel Xeon).", "rev-vdW-DF2 single point on a slab, with a search for lower electronic states, 3 runs (87 to 91 atoms): 24 to 304 s each on 16 vCPUs (AMD EPYC).", "r²SCAN+rVV10 single point on a slab, with a search for lower electronic states, 2 runs (87 to 91 atoms): 109 to 504 s each on 16 vCPUs (AMD EPYC, Intel Xeon).", "optB88-vdW single point on a slab, with a search for lower electronic states, 2 runs (87 to 91 atoms): 45 to 97 s each on 16 vCPUs (AMD EPYC, Intel Xeon).", "RPBE single point on a slab, with a search for lower electronic states, 2 runs (87 to 91 atoms): 39 to 45 s each on 16 vCPUs (AMD EPYC).", "rev-vdW-DF2 force constants of an adsorbate by finite differences in the DFT code (91 atoms): 619 s on 16 vCPUs (Intel Xeon)."]}